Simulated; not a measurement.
{"fragment": "NH3", "formula": "H3N", "covered_by": "F*, 14 in the cell, or 12.8 a nm²", "face": "Ir(211)", "about": "Part of a network of reactions for the thermal atomic layer deposition of Ir on itself. The slab was cut from the crystal at rev-vdW-DF2's lattice (a = 3.859 Å), and is 8.5 Å thick, with its lowest 50% of atoms held. It has (111) terraces three atoms wide, between (100) steps. In rev-vdW-DF2's tests of this slab with Cl, CO and an adatom, a finer k-mesh than the energies' moved an energy of adsorption by up to 0.008 eV (0.4%), a wider cell (where the site was the same) by 0.009 eV (0.5%), and more held layers by 0.02 eV (1.2%), where the percentages are of those energies' mean size.", "method": "Plane-wave PAW DFT in our DFT code. rev-vdW-DF2 made the structures and vibrations, from starts that learned potentials proposed, and r²SCAN+rVV10, optB88-vdW and RPBE are single points on those structures. optB88-vdW is close kin to rev-vdW-DF2, so their agreement shows little. RPBE has no dispersion, so it binds large fragments too weakly, to the slab and to each other. A star marks what is adsorbed. Energies are electronic, with no zero-point energy unless they say so. PET-MAD ran with D3 dispersion. The slab is Ir72, with its lowest 36 atoms held, in a cell of 1.09 nm² by 22.5 Å, with a dipole correction. Its k-mesh is 2×2 shifted for structures and 3×3 shifted for energies, which are extrapolated from a Gaussian smearing of 0.2 eV. Each energy had a search for lower electronic states. rev-vdW-DF2's also tested for a magnet, and the other methods have spin only where it found one. In a bond or a structure the slab's atoms are marked (s) and the layer's (l), and z is from the slab's highest atom under the layer alone. Atoms count as bonded within 1.22 times the sum of their covalent radii plus 0.1 Å, and hollows of different stacking aren't told apart. Wavenumbers are with the slab held still, so by the reduced mass the stretch of a bond to one of its atoms is too low, by up to about half where that atom is much the lighter. The layer is held still too, so the stretch of a heavy atom's bond to one of its light atoms can be several times too low. The layer's copies are spectators, and whatever the equation names is added to them. Every structure has that same count, which stay whole on the slab but are arranged anew, and its energy is taken against the layer alone, as its own search arranged it, which needn't be the lowest way. What is added can squeeze the spectators into the rest of a small cell, which can cost more than on a wide face at this coverage. Only a metal atom that is added, bare or in a complex, may bond to spectators, and not if one of its ligands is their like. Any other bond to one counts as another species, and so as another step. Whether such a layer would form, or last at a process's temperature, isn't tested here.", "the_layer_alone_in_rev-vdW-DF2": {"copies_by_their_bonds": {"F to 2 Ir": 8, "F to 1 Ir": 6}}, "known_errors": ["Against 9 binding energies of H, O and small molecules on Ru, Rh and Ir, derived from measurements, the mean absolute error was 0.33 eV (29% of the mean size) in rev-vdW-DF2, 0.49 (43%) in r²SCAN+rVV10, 0.33 (29%) in optB88-vdW and 0.29 (25%) in RPBE. In rev-vdW-DF2, all of them were too strong. RPBE's error is mostly that of NH₃ and two alkanes, which it binds too weakly or not at all. In rev-vdW-DF2, 7 differences between them of over 0.2 eV (0.61 on average) were 25% off, and 100% had the right sign. So rev-vdW-DF2 missed our pass mark (0.2 eV and 25%, with differences under 50% off and 85% right in sign). Trends between faces are barely tested. No measured case had a halogen, a precursor or a large ligand, or was on Mo or a compound.", "That check is of clean faces. Among spectators only two values were checked, water's binding among O on Ru and CO's barrier to burning among O on Rh (with 0.44 of a layer, against the measured 0.5), and the mean absolute error was 0.18 eV (20% of the mean size) in rev-vdW-DF2, 0.33 (37%) in r²SCAN+rVV10, 0.18 (21%) in optB88-vdW and 0.27 (30%) in RPBE. These are too few for a pass.", "A lower arrangement may exist. A fragment that is no step's reactant has seldom had such a start.", "Of 161 random states and tops on covered faces, a search twice as long from another seed found one lower by over 0.1 eV for 29 (18%), by 1.12 eV at most, and only a higher one for 25. It found one for 1 of the 2 that had none.", "In 14 random cases with no spin in the narrower cells, VASP's r²SCAN+rVV10 gave the saddles' heights over their two ends within 0.008 eV of this program's on average (1.0% of their mean size), and 0.04 eV at worst."], "search": "The learned potential PET-MAD relaxed 68 starts, and then 32 changes to the lowest. Another learned potential relaxed the lowest again. DFT relaxed 5 of the proposed structures. The given state is from one that was taken from the path of a step.", "reaction": "NH3(g) → NH3*", "its_energy_eV": {"covered": {"rev-vdW-DF2": -2.25, "r²SCAN+rVV10": -2.21, "optB88-vdW": -2.19, "RPBE": -1.54, "range": "0.71 eV, 35% of their mean size (0.06 eV without RPBE)", "signs": "agree"}, "clean": {"rev-vdW-DF2": -1.46, "r²SCAN+rVV10": -1.63, "optB88-vdW": -1.43, "RPBE": -0.95}}, "rise_from_the_clean_face_eV": {"rev-vdW-DF2": -0.79, "r²SCAN+rVV10": -0.58, "optB88-vdW": -0.76, "RPBE": -0.59, "range": "0.21 eV, 31% of their mean size (0.21 eV without RPBE)", "signs": "agree"}, "in_rev-vdW-DF2": {"bonded": "N to 1 Ir", "bonded_on_the_clean_face": "N to 1 Ir", "bonds_to_the_slab_Å": {"N1–Ir(s)": [2.12]}, "own_bonds_Å": {"N1–H2": 1.04, "N1–H3": 1.03, "N1–H4": 1.03}, "bader_charge_e": 0.38, "bader_charges_e": {"N1": -1.0, "H2": 0.47, "H3": 0.47, "H4": 0.44}, "work_function_eV": {"the_layer_alone": 7.7, "with_it": 7.7}, "wavenumbers_cm-1": "213 299 331 442 867 898 1318 1567 1580 3178 3263 3333", "to_the_nearest_spectators_Å": ["H2–F(l) 1.80", "H3–F(l) 1.91", "H4–F(l) 2.07"], "structure_Å": "N1 0.00 0.00 1.28; H2 0.85 0.23 1.82; H3 -0.77 0.61 1.59; H4 -0.27 -0.98 1.43; Ir(s) 0.36 0.45 -0.76; F(l) 2.50 0.96 1.85; F(l) -2.08 1.90 1.05; F(l) -0.86 -2.96 1.60"}, "run_times": ["a search for a fragment's layers with the learned potential PET-MAD (98 atoms): 3,313 s on 16 vCPUs (AMD EPYC).", "anneals by molecular dynamics, and relaxations with a learned potential, and not DFT (86 atoms): 99 s on one shared H100.", "relaxations with a learned potential, and not DFT, 2 runs (86 to 90 atoms): 2 s each on one shared H100.", "rev-vdW-DF2 relaxation of a slab in our DFT code, 10 runs (86 to 90 atoms): 66 to 424 s each on 16 vCPUs (AMD EPYC, Intel Xeon).", "rev-vdW-DF2 single point on a slab in our DFT code, with a search for lower electronic states, 4 runs (86 to 90 atoms): 24 to 608 s each on 16 vCPUs (AMD EPYC, Intel Xeon).", "a search for a fragment's poses with the learned potential PET-MAD (76 atoms): 95 s on 16 vCPUs (AMD EPYC).", "a search for a fragment's poses among spectators with the learned potential PET-MAD (90 atoms): 432 s on 16 vCPUs (Intel Xeon).", "r²SCAN+rVV10 single point on a slab in our DFT code, with a search for lower electronic states, 2 runs (86 to 90 atoms): 496 to 497 s each on 16 vCPUs (Intel Xeon).", "optB88-vdW single point on a slab in our DFT code, with a search for lower electronic states, 2 runs (86 to 90 atoms): 55 to 87 s each on 16 vCPUs (AMD EPYC, Intel Xeon).", "RPBE single point on a slab in our DFT code, with a search for lower electronic states, 2 runs (86 to 90 atoms): 40 to 57 s each on 16 vCPUs (AMD EPYC).", "rev-vdW-DF2 force constants of an adsorbate by finite differences in our DFT code (90 atoms): 1,284 s on 16 vCPUs (Intel Xeon)."]}